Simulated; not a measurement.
{"formula": "La3Te4Br", "space_group": "Pnma", "property": "Bader charges", "method": {"name": "r²SCAN+rVV10, with Bader's analysis of the density", "program": "our DFT code", "known_error": "In our tests on over 100 crystals, our DFT code's and VASP's mean charges of an element differed by 0.01 e in the median, and by about 0.3 e at most, in perchlorates, where our DFT code's match a calculation with all the electrons."}, "notes": ["A Bader charge is not an oxidation state: in a salt it's usually smaller, and in an alloy it also counts how the atoms share the space.", "Our own script averages the atoms' charges, and gives any maximum of the density on a bond between two like atoms of a non-metal or metalloid to those atoms.", "The values leave out spin–orbit coupling.", "The remaining notes are on the crystal's structure and ground state.", "The ground state's band edges weren't searched for again with spin–orbit coupling, so its gap with that may be too wide. The ground state's two gaps alone don't show whether spin–orbit coupling has inverted the bands.", "With spin–orbit coupling a gap in r²SCAN+rVV10 is usually too narrow, unless the bands are inverted, so it needn't be nearer the real one than the gap without."], "caution": "The crystal's structure or ground state is in some doubt; see the notes after the results.", "values": {"mean_charges_e": {"La": 1.76, "Te": -1.13, "Br": -0.73}, "mean_basin_volumes_Å3": {"La": 22.9, "Te": 40.4, "Br": 28.5}}, "structure": {"cell": {"a": 16.434, "b": 4.393, "c": 14.335}, "sites": [["La", "4c", 0.1194, 0.25, 0.2506], ["La", "4c", 0.1323, 0.25, 0.5745], ["La", "4c", 0.3742, 0.25, 0.4104], ["Te", "4c", 0.2172, 0.25, 0.0485], ["Te", "4c", 0.2322, 0.25, 0.7777], ["Te", "4c", 0.4275, 0.25, 0.919], ["Te", "4c", 0.476, 0.25, 0.6131], ["Br", "4c", 0.4323, 0.25, 0.203]], "relaxed_in": "r²SCAN+rVV10", "starting_structure": "a calculated one from the Materials Project"}, "ground_state": {"method": "r²SCAN+rVV10", "program": "our DFT code", "energy_above_hull_meV_per_atom": 0, "magnetic_order": "none"}, "notes_on_the_results": {"notes": ["The remaining notes are on the crystal's structure and ground state.", "In r²SCAN+rVV10, a gap as narrow as this crystal's is often half the real one, or less."]}, "run_times": {"this_property": ["Our DFT code, r²SCAN+rVV10 single point with Bader charges (32 atoms, 40 k-points): 44 s on 16 vCPUs (AMD EPYC)."]}}